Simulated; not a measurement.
{"formula": "SrPdCu", "space_group": "P-6m2", "property": "electric field gradients and quadrupole couplings", "method": {"name": "r²SCAN", "program": "our DFT code", "known_error": "In our tests on 74 crystals, 83 quadrupole couplings of various elements lay typically 10% from the measured ones, and within 25% four times in five, though small ones can be far off."}, "notes": ["The gradients are for atoms at rest. Vzz is the tensor's principal value of largest size. A coupling is the size of eQVzz/h, for the isotope's tabulated quadrupole moment Q (Stone, IAEA, INDC(NDS)-0833, 2021).", "The gradient at Pd is what is left of large parts that cancel. In our repeats of gradients over 0.3 × 10²¹ V/m² that passed our other checks, our DFT code's and VASP's sizes differed by over a quarter at 3 of 36 sites of Pd and 12 of 55 of Pt."], "caution": "Some of these results are doubtful; see the notes after them.", "structure": {"cell": {"a": 4.312, "c": 4.216}, "sites": [["Sr", "1a", 0, 0, 0], ["Pd", "1d", "1/3", "2/3", 0.5], ["Cu", "1f", "2/3", "1/3", 0.5]], "relaxed_in": "r²SCAN", "starting_structure": "a calculated one from the Alexandria database"}, "values": {"sites": {"Sr": {"Vzz_1e21_V_per_m2": -4.3, "asymmetry": 0.0, "isotope": "87Sr", "quadrupole_coupling_size_MHz": 31.7, "highest_NQR_line_MHz": 5.29}, "Pd": {"Vzz_1e21_V_per_m2": 5.26, "asymmetry": 0.0, "isotope": "105Pd", "quadrupole_coupling_size_MHz": 84.0, "highest_NQR_line_MHz": 25.2}, "Cu": {"Vzz_1e21_V_per_m2": 4.79, "asymmetry": 0.0, "Vzz_axis": "along c", "isotope": "63Cu", "quadrupole_coupling_size_MHz": 25.5, "highest_NQR_line_MHz": 12.7}}}, "ground_state": {"method": "r²SCAN", "program": "our DFT code", "energy_above_hull_meV_per_atom": 44, "magnetic_order": "none"}, "notes_on_the_results": {"notes": ["By Löwdin's projections, Cu's d orbitals hold 9.78 electrons, and dxy + dx²−y² − (dxz + dyz)/2 − dz² is −0.04, with z along the axis of Vzz. These counts move charge from anions to cations, so they compare only between sites with like neighbours, and to about 0.03 electron. A positive imbalance makes Vzz more positive, but uneven p orbitals, which aren't counted, often outweigh it.", "At Sr and Pd, a coarser mesh of k-points may change the gradient by up to a quarter, or by 0.04 × 10²¹ V/m² where it is small."]}, "run_times": {"this_property": ["Our DFT code, r²SCAN single point with electric field gradients (3 atoms, 18,252 k-points): 21 s on 16 vCPUs (AMD EPYC).", "Our DFT code, r²SCAN single point with electric field gradients (3 atoms, 19×19×19 k-mesh): 29 s on 4 vCPUs (AMD EPYC).", "Our DFT code, r²SCAN single point (3 atoms, 16×16×16 k-mesh): 26 s on 4 vCPUs (AMD EPYC).", "Together these used 9.3 vCPU-minutes."]}}